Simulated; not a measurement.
{"step": "SiH2I* → SiH2* + I*", "face": "NiSi(111)", "about": "Part of a network of reactions for the thermal atomic layer deposition of NiSi on itself. The slab was cut from the crystal at rev-vdW-DF2's lattice (a = 5.156, b = 3.364, c = 5.600 Å), and is 8.2 Å thick, with its lowest 57% of atoms held and Ni and Si outermost. In rev-vdW-DF2 it had the lowest surface energy, by only 1 to 3%, of 39 endings of 9 low-index faces that aren't polar, each in its smallest cell, at chemical potentials midway between those of the film's equilibria with its two neighbouring solids. In rev-vdW-DF2's tests of this slab with Cl, CO and an adatom, a finer k-mesh than the energies' moved an energy of adsorption by up to 0.01 eV (0.8%), a wider cell (where the site was the same) by 0.009 eV (0.7%), and more held layers by 0.03 eV (2.3%), where the percentages are of those energies' mean size.", "method": "Plane-wave PAW DFT in our DFT code. rev-vdW-DF2 made the structures and vibrations, from starts that learned potentials proposed, and r²SCAN+rVV10, optB88-vdW and RPBE are single points on those structures. optB88-vdW is close kin to rev-vdW-DF2, so their agreement shows little, and RPBE has no dispersion, so it binds large fragments too weakly. A star marks what is adsorbed. Each fragment is alone in its cell on a clean face, where a film that grows is crowded and rough. Energies are electronic, with no zero-point energy unless they say so. The slab is Ni42Si48, with its lowest 51 atoms held, in a cell of 1.16 nm² by 25 Å, with a dipole correction. Its k-mesh is 2×2 shifted for structures and 3×3 shifted for energies, which are extrapolated from a Gaussian smearing of 0.2 eV. Each energy had a search for lower electronic states. rev-vdW-DF2's also tested for a magnet, and the other methods have spin only where it found one. Wavenumbers are with the slab held still, so by the reduced mass the stretch of a bond to one of its atoms is too low, by up to about half where that atom is much the lighter. Reactants and products are each at their lowest found, and apart, from runs that aren't among those timed here. Atoms count as bonded within 1.22 times the sum of their covalent radii plus 0.1 Å, and hollows of different stacking aren't told apart.", "search": "The learned potential PET-MAD began 18 scans and 40 guesses with the bonds half made, and refined the lowest, which it also tried at 24 other places. Another learned potential climbed from 32 copies of the lowest tops. DFT tried 3 of the lowest paths, and a lower one may exist. Moves between sites and conformers are taken to be faster than the step. One calculator jumped between all these structures, which is the likely cause of any warning on its trajectory's energy.", "known_errors": ["Against 15 barriers of small molecules on Ru, Rh, Ir and NiAl, derived from measurements (three are those of functionals that match molecular beams, one of them RPBE), the mean absolute error was 0.41 eV (46% of the mean size) in rev-vdW-DF2, 0.50 (55%) in r²SCAN+rVV10, 0.35 (39%) in optB88-vdW and 0.16 (18%) in RPBE. On average rev-vdW-DF2 put the 7 from the gas 0.56 eV (77%) too low, the 5 splittings on the surface 0.29 eV (31%) too low and the 3 recombinations 0.28 eV (22%) too high. In rev-vdW-DF2, 29 differences between them of over 0.2 eV (0.87 on average) were 58% off, and 86% had the right sign. So rev-vdW-DF2 missed our pass mark (0.2 eV and 25%, with differences under 50% off and 85% right in sign). RPBE met it. Trends between faces are barely tested. No measured case had a halogen, a precursor or a large ligand, or was on Mo or a silicide.", "A random 162 steps were searched again on PET-MAD alone, about three times as hard and from another seed. In rev-vdW-DF2 its top was over 0.1 eV lower (about 14% of a typical barrier) in 24, and that much higher in 11. Only 10 of the lower ones were converged saddles that lead to the products, and those were at most 0.5 eV lower.", "As a test of the program alone, VASP made r²SCAN+rVV10 single points on the same structures for 1099 steps of smaller fragments without spin. Its barriers differed from our DFT code's by a mean 0.004 eV (0.6% of their mean size), and by at most 0.03."], "outcome": "The top is a saddle that was converged on DFT's forces, with a negative curvature along its mode. DFT relaxations from its two sides gave the structures before and after it. Those could stop at 0.05 eV/Å, so either may be a shelf and no true minimum.", "top_above_the_reactants_eV": {"rev-vdW-DF2": 0.18, "r²SCAN+rVV10": 0.15, "optB88-vdW": 0.26, "RPBE": 0.32, "range": "0.17 eV, 75% of their mean size (0.11 eV without RPBE)"}, "reaction_energy_eV": {"rev-vdW-DF2": -0.55, "r²SCAN+rVV10": -0.65, "optB88-vdW": -0.51, "RPBE": -0.54, "range": "0.14 eV, 25% of their mean size (0.14 eV without RPBE)", "signs": "agree"}, "rates": {"about": "By transition-state theory, at kT/h over the highest in free energy of the top and the two sides, with no tunnelling, diffusion or count of equivalent paths. Where two fragments meet, a constant is per site, and is to be multiplied by both coverages. The adsorbate's atoms vibrate harmonically on a rigid slab, with imaginary modes and those under 50 cm⁻¹ raised to that, which understates the entropy of what is loosely bound.", "°C": [200, 300, 400], "forward": {"rev-vdW-DF2_zero_point_change_to_the_top_eV": -0.02, "rev-vdW-DF2_prefactor_over_the_top_at_300_°C_per_s": "3.2e+12", "log10_rate_constant_per_s": {"rev-vdW-DF2": [10.8, 11.1, 11.4], "r²SCAN+rVV10": [11.1, 11.4, 11.6], "optB88-vdW": [10.0, 10.4, 10.8], "RPBE": [9.3, 9.9, 10.3], "range": [1.8, 1.5, 1.3], "range_without_RPBE": [1.1, 1.0, 0.8]}}, "backward": {"rev-vdW-DF2_zero_point_change_to_the_top_eV": -0.01, "rev-vdW-DF2_prefactor_over_the_top_at_300_°C_per_s": "5.9e+12", "log10_rate_constant_per_s": {"rev-vdW-DF2": [5.1, 6.5, 7.4], "r²SCAN+rVV10": [4.3, 5.8, 6.8], "optB88-vdW": [4.7, 6.1, 7.1], "RPBE": [3.7, 5.3, 6.5], "range": [1.4, 1.2, 0.9], "range_without_RPBE": [0.8, 0.7, 0.6]}}}, "in_rev-vdW-DF2": {"apart": {"SiH2I*": "Si to 1 Si", "I*": "I to 1 Si", "SiH2*": "Si to 2 Si"}, "along_the_path": {"before": {"eV_against_the_top_on_the_structures_mesh": -0.11, "parting_Si1–I4_Å": 2.67, "bonded": "Si to 1 Ni; I to 1 Si"}, "top": {"eV_against_the_top_on_the_structures_mesh": 0.0, "parting_Si1–I4_Å": 2.96, "bonded": "Si to 1 Ni and 1 Si; I to 1 Si"}, "after": {"eV_against_the_top_on_the_structures_mesh": -0.46, "parting_Si1–I4_Å": 4.2, "bonded": "Si to 1 Ni and 2 Si; I to 1 Si"}}, "at_the_top": {"bonds_to_the_slab_Å": {"Si1–Ni(s)": [2.18], "Si1–Si(s)": [2.85], "I4–Si(s)": [2.62]}, "own_bonds_Å": {"Si1–H2": 1.5, "Si1–H3": 1.5, "Si1–I4": 2.96}, "bader_charge_e": -0.02, "bader_charges_e": {"Si1": 1.64, "H2": -0.64, "H3": -0.63, "I4": -0.38}, "work_function_eV": {"clean": 4.92, "with_it": 4.76}, "d_band_centre_of_the_bonded_atoms_when_clean_eV": -2.02, "largest_move_of_a_slab_atom_Å": 0.12, "wavenumbers_cm-1": "106i 32 40 88 118 318 430 514 580 914 2102 2132", "structure_Å": "Si1 0.00 0.00 1.82; H2 1.24 0.64 2.36; H3 -0.54 -0.92 2.86; I4 -1.64 2.35 2.57; Si(s) 0.86 -1.80 -0.22; Ni(s) -0.61 0.08 -0.28; Si(s) -1.21 2.34 -0.01"}}, "run_times": ["a search for a fragment's poses with the learned potential PET-MAD (94 atoms): 169 s on 16 vCPUs (AMD EPYC).", "a search for a step's saddles with the learned potential PET-MAD (94 atoms): 758 s on 16 vCPUs (AMD EPYC).", "rev-vdW-DF2 search for a saddle and its ends in our DFT code, with the learned potential PET-MAD choosing the steps, 2 runs (94 atoms): 524 to 676 s each on 16 vCPUs (AMD EPYC).", "rev-vdW-DF2 relaxation of a slab in our DFT code (90 atoms): 40 s on 16 vCPUs (AMD EPYC).", "rev-vdW-DF2 single point on a slab in our DFT code, with a search for lower electronic states, 3 runs (90 to 94 atoms): 27 to 350 s each on 16 vCPUs (AMD EPYC).", "r²SCAN+rVV10 single point on a slab in our DFT code, with a search for lower electronic states, 2 runs (90 to 94 atoms): 126 to 134 s each on 16 vCPUs (AMD EPYC).", "optB88-vdW single point on a slab in our DFT code, with a search for lower electronic states, 2 runs (90 to 94 atoms): 44 to 59 s each on 16 vCPUs (AMD EPYC).", "RPBE single point on a slab in our DFT code, with a search for lower electronic states, 2 runs (90 to 94 atoms): 29 to 36 s each on 16 vCPUs (AMD EPYC).", "searches for saddles and their ends with a learned potential, and not DFT (94 atoms): 19 s on one shared H100.", "rev-vdW-DF2 force constants of an adsorbate by finite differences in our DFT code (94 atoms): 394 s on 16 vCPUs (AMD EPYC)."]}